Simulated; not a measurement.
{"film": "RhAl", "face": "RhAl(110)", "precursor": "RhCl3", "co_reactants": ["Al(CH3)2Cl", "H2"], "about": "A calculated cycle of thermal atomic layer deposition (ALD), in growth on one face of the film itself, so it says nothing of nucleation on another material. Its values are calculated, and use a measurement only where they say so. The precursor and the process may never have been tried, and volatility wasn't calculated. * marks an adsorbed species, (g) a gas and (s) a solid. Formulas show which atoms are joined, and no multiple bonds.", "caveat": "In rev-vdW-DF2's tests of this slab with Cl, CO and an adatom, a finer k-mesh than the energies' moved an energy of adsorption by up to 0.04 eV (2.3%), a wider cell (where the site was the same) by 0.009 eV (0.5%), and more held layers by 0.06 eV (3.7%), where the percentages are of those energies' mean size.", "series": ["Thermal ALD on RhAl(110) with Al(CH3)2Cl and then H2, in which the metal's precursor changes", "Thermal ALD on RhAl(110) from RhCl3, in which the co-reactant changes", "Thermal ALD from RhCl3 and Al(CH3)2Cl and then H2, in which the film or its face changes"], "conditions": "RhCl3 at 10 Pa for 2 s, then Al(CH3)2Cl at 100 Pa for 10 s, then H2 at 100 Pa for 10 s, each followed by 5 s in vacuum. Single RhCl3 units are in equilibrium with larger molecules, which are taken to land as such units with no barrier. Single Al(CH3)2Cl units are in equilibrium with larger molecules, which are taken to land as such units with no barrier.", "method": {"slab": "The slab was cut from the crystal at rev-vdW-DF2's lattice (a = 2.990 Å), and is 6.4 Å thick, with its lowest 50% of atoms held and Al and Rh outermost. In rev-vdW-DF2 it had the lowest surface energy of 8 endings of 5 low-index faces that aren't polar, each in its smallest cell, at chemical potentials midway between those of the film's equilibria with its two neighbouring solids.", "dft": "Plane-wave PAW DFT in our DFT code. Each adsorbed fragment and each step was calculated alone on a slab about 11 to 14 Å wide. Learned potentials proposed poses and paths, and rev-vdW-DF2 gave the structures and the adsorbates' harmonic vibrations. r²SCAN+rVV10, optB88-vdW and RPBE are single points on those. optB88-vdW is close kin to rev-vdW-DF2, so their agreement shows little. RPBE has no dispersion, and can leave a molecule unbound on those structures, which acts as a false barrier to its landing, so its kinetics means little for bulky precursors.", "network": "The steps were listed by rule: the loss of each ligand, the scissions of small fragments, chosen transfers of H and of ligands, and the ways to volatile products. A step outside that list may be faster. A metal complex or silane that any of our cycles doses is taken only in the pose in which it lands, even where a step makes it on the face. Some have a form that is lower by 0.2 to about 2 eV, so such a step can be far too slow. No step here joins C* to C2*, which can matter. The co-reactant by itself runs on all this cycle's steps, which depend on the precursor's ligands, so its own deposit, and whether growth counts as self-limited, can differ greatly between cycles on one face.", "rates": "Harmonic transition-state theory, on the adsorbates' own modes less a saddle's lowest, with those under 50 cm⁻¹ raised to that, and ideal gases with their full entropy. There's no tunnelling, and equivalent paths count once. Diffusion and a molecule's landing in its adsorbed state are assumed to have no barrier. An atom joins or leaves a solid, with no barrier, as a bare adatom. On a flat face a lone one usually lies well above the solid, so the last ligand may leave more easily at a real step or island. A metal atom can also do so with one of the face's O, as at a kink, and in a further run with one halogen. Either can give etching, which may or may not be real. Where DFT's layers of a compound film's own elements, or of Al or Zn, gather into islands, atoms also pass straight between those and the solids, which can speed etching as well as growth, though a step's values are a lone adatom's. Other atoms first have to leave theirs.", "simulation": "Our own mean-field rate equations, with 15 sites a nm² and nothing fitted to measurements, ran from the clean face for up to 100 cycles. Residues can go on building up for thousands, so even a growth that isn't marked as still changing may later fall, or stop. By-products never return, one with a metal, Si or B but no C or H leaves no faster than its vapour pressure in that functional allows (where it isn't also a reactant, and the calculated solids and 100 Pa of O2 can make it up; RPBE's is often many powers of ten above the others', and can give false etching), and the face keeps its structure. In a cycle, residues stay on top and block the face, and a solid that their chemical potentials favour is only noted. The precursor was also run by itself, on the steps that all its cycles on this face share, and once more with its metal's carbides, nitrides, oxides and phosphides free to grow and one atomic layer of the film within reach. Any carbon of its own can also become graphite, with no barrier, in a third such run, and in no other. In those three its own O, and its N except on a nitride, are crowded as its other fragments are. No other solid has a surface of its own, so the model can miss the growth of an oxide that ends a real window. The cycles ended sooner only where they repeated exactly, or were very slow to integrate. Any others are marked as still changing if their deposit varied by over 5% plus 0.005 atoms a nm² in the last 30, unless they swing. A swing's mean can depend on the time steps. The metal and each calculated compound of the film's two elements can grow, with no barrier to nucleation or to mixing, though a bare metal atom reaches a compound only through its pure solid, and one atomic layer of the earlier film can react in each cycle, or in the whole of a reactant's run by itself. Many windows rest on that depth. Bare foreign adatoms that are under 1e-20 a site name no solid, unless the face also holds islands of them, or bare carbon chains.", "crowding": "A fragment's binding weakens as in DFT's layers of it, or of one with the same two or more atoms other than H, and steeply beyond the densest, which a small cell can make too sharp for a large ligand. Any other, and NH3, is raised by the layer's spreading pressure times its van der Waals footprint, and if it's volatile by at most its binding. Any attraction in DFT's layers is left out, unless single atoms gather into islands. A gas with a calculated vapour pressure counts as volatile above 1e-4 Pa, a sharp switch that can itself start or stop the growth. Only this cycle's own layers lend their curves, so another cycle on this face may crowd the same fragment differently. A molecule that may lie on top of the layer takes almost no room, so one that evaporates slowly can pile up past a layer. A metal complex's saddle is raised as its reactants are, and any other by the mean of its two sides. There are no hydrogen bonds between unlike species, so NH3 and H2O are hindered too much. In 5678 of our rev-vdW-DF2 calculations of a fragment or a saddle in a layer of another, made after this rule was chosen, the mean rise was 0.52 eV, and 0.80 eV by this rule, whose mean error was 0.50 eV (77% of the rises' mean size). 40% of those layers were of O, CO, Cl or F, and 75% on pure metals. A full layer can jam, since a step's products need their whole size in it, which can give a false lack of growth. Growth can be very sensitive to those sizes: making one residue 7% smaller cut one cycle's a hundredfold, and giving fragments that differ only in H their own sizes, in place of one, moved some onsets by over 200 K, in several functionals alike. The model also assumes that H crowds only H, that bare metal atoms crowd only each other, that a co-reactant's own O, N, halogen, Si, B, Al or Zn species crowd only each other (but for O beside a halide or oxide precursor), and that all the rest crowd each other. In DFT's layers those groups do crowd each other. The assumption stands in for a real layer's defects and for reactions on top of it, so the groups' amounts can add up to more than a real face holds. One further run has a single group."}, "checks_against_measurements": ["This model missed our pass mark against published processes (70% of each outcome right, and temperatures within 50 K, better than guessing their median and 75% in order). So did an earlier version, whose cases guided its changes. It ran at its own doses, on flat faces, and is fitted to no case, but wasn't built blind to any. Growth counted, self-limited or not, at any temperature that the paper tried, unless one foreign solid stayed favoured. The figures are rev-vdW-DF2's. Its new cases are too few for a pass. Of 6 processes that grew the metal, it grew it in 3, but all of those are just old cases with one more dose. In 6 that grew an oxide or a nitride, it grew no metal, but nothing else either. For 7 precursors, its temperatures of decomposition were a mean 219 K from the published ones (42% of the absolute temperature; +162 K with its sign), or 120 K (23%; +40 K) if their carbon can become graphite, against 85 K for guessing their median. Many of the published ones are only upper bounds, and one is disputed. On the old cases, which are no test of the changes, it grew the metal in 19 of the 24 that did (RPBE in 4, and rev-vdW-DF2 in 2 if every adsorbate crowds every other), and wrongly in 3 of the 11 that didn't. It was off by 78 K (16%; +58 K) in 18 lowest reported temperatures of growth, against 47 K for guessing, and by 267 K (50%; +255 K) in 8 of decomposition, or 126 K (24%; +37 K) with graphite, against 86 K. Temperatures outside 50 to 650 °C count as those ends, and without graphite 9 of the 15 precursors didn't decompose below 650 °C. Most of the processes that grew the metal burn the ligands of Ru, Rh or Ir, and none confirms the model's growth from a chloride, or of a silicide or an aluminide.", "Against the tabulated enthalpies of 26 whole reactions of 12 precursors (halides, carbonyls and RuO₄), for each molecule of precursor, the mean absolute error was 1.57 eV (47% of the mean size) in rev-vdW-DF2, 1.59 (47%) in r²SCAN+rVV10, 1.94 (57%) in optB88-vdW and 1.76 (52%) in RPBE. Every one was too far uphill in every method, so the methods' spread doesn't show this error. VASP repeated three of them in all but RPBE, and was a further 0.05 to 0.36 eV uphill (2% to 13% of the error). In rev-vdW-DF2, 93 differences between them of over 0.3 eV (5.1 on average) were 15% off, and 95% had the right sign. So rev-vdW-DF2 missed our pass mark (0.5 eV and 15%). For 3 that burn two precursors' ligands, the mean absolute error was 5.53 eV (8.9% of the mean size) in rev-vdW-DF2, 4.46 (7.1%) in r²SCAN+rVV10, 5.67 (9.1%) in optB88-vdW and 4.88 (7.8%) in RPBE. So rev-vdW-DF2 missed our pass mark (the same).", "Against 15 barriers of small molecules on Ru, Rh, Ir and NiAl, derived from measurements (three are those of functionals that match molecular beams, one of them RPBE), the mean absolute error was 0.41 eV (46% of the mean size) in rev-vdW-DF2, 0.50 (55%) in r²SCAN+rVV10, 0.35 (39%) in optB88-vdW and 0.16 (18%) in RPBE. On average rev-vdW-DF2 put the 7 from the gas 0.56 eV (77%) too low, the 5 splittings on the surface 0.29 eV (31%) too low and the 3 recombinations 0.28 eV (22%) too high. In rev-vdW-DF2, 29 differences between them of over 0.2 eV (0.87 on average) were 58% off, and 86% had the right sign. So rev-vdW-DF2 missed our pass mark (0.2 eV and 25%, with differences under 50% off and 85% right in sign). RPBE met it. Trends between faces are barely tested. No measured case had a halogen, a precursor or a large ligand, or was on Mo or a silicide.", "Against 9 binding energies of H, O and small molecules on Ru, Rh and Ir, derived from measurements, the mean absolute error was 0.33 eV (29% of the mean size) in rev-vdW-DF2, 0.49 (43%) in r²SCAN+rVV10, 0.33 (29%) in optB88-vdW and 0.29 (25%) in RPBE. In rev-vdW-DF2, all of them were too strong. RPBE's error is mostly that of NH₃ and two alkanes, which it binds too weakly or not at all. In rev-vdW-DF2, 7 differences between them of over 0.2 eV (0.61 on average) were 25% off, and 100% had the right sign. So rev-vdW-DF2 missed our pass mark (0.2 eV and 25%, with differences under 50% off and 85% right in sign). Trends between faces are barely tested. No measured case had a halogen, a precursor or a large ligand, or was on Mo or a compound."], "this_network": {"fragments": 46, "steps": {"with a saddle": 63, "with no saddle on their lowest proposed path": 5, "with an estimated top": 5, "dropped, since a fragment of theirs falls apart by itself": 1}, "layers": 11}, "how_steps_are_given": "Each functional's list is the reaction energy and the barrier (electronic, in eV), and log10 of the rate constant per second at 200, 300 and 400 °C. All are for the bare face, and count from reactants that lie apart, so crowding changes them. A rate is the constant times each reactant's coverage, and a landing's is for one site at its dose's pressure. The bonds and the prefactor are rev-vdW-DF2's, and the prefactor goes with the electronic barrier at 300 °C. The lists of fastest steps rank only scissions, chosen transfers and desorption, and not additions or most other reverse steps, which may be faster.", "cycle": {"simulation": "rev-vdW-DF2's at 150 °C", "outcome": "self-limited growth", "its last cycle's balance for each Rh atom, to two figures, without traces but with side reactions, which an endless supply of gas can make huge": "0.19 [Al(CH3)2Cl]2(g) + 0.5 [RhCl3]2(g) + 4.5 Al(CH3)2Cl(g) → RhAl(s) + 0.076 Al(CH3)3(g) + 3.7 Al(CH3)Cl2(g) + 0.13 AlCl3(g) + 0.84 C2H4(g) + 0.62 C2H2(g) + 0.53 H2(g) + 3 CH4(g) + 0.12 HCl(g)", "route": "One closed route along that cycle's net flows, for one unit of RhAl. Others run beside it, so its net reaction needn't be the balance.", "net": {"reaction": "1/2 [RhCl3]2(g) + 5 Al(CH3)2Cl(g) + 3 H2(g) → RhAl(s) + 4 Al(CH3)Cl2(g) + 6 CH4(g)", "electronic energy, and free energy at 200, 300 and 400 °C with each gas at 1 bar, in eV": {"rev-vdW-DF2": [-10.69, -10.42, -10.45, -10.47], "r²SCAN+rVV10": [-11.25, -10.97, -11.01, -11.03], "optB88-vdW": [-10.41, -10.13, -10.17, -10.19], "RPBE": [-10.66, -10.38, -10.42, -10.44]}, "agreement": "The functionals agree on the sign at 300 °C, where they differ by up to 0.84 eV, or 8% of its mean size.", "by_other_methods": {"about": "Enthalpy at 298 K, partly from measurement. The gases and the solid's free atoms are in each method, in Gaussians, with rev-vdW-DF2's vibrations. The atoms condense by their elements' measured enthalpies of sublimation (CRC Handbook, 2000), and a compound forms from its elements in rev-vdW-DF2. It has no spin–orbit coupling, whose lowering of a heavy atom would put deposition further downhill. No rate or simulation uses it. Against the tabulated enthalpies of 12 reductions of gaseous halides and oxides by H₂, the mean absolute error was 0.46 eV (20% of the mean size) in ωB97M-V, 0.55 (23%) in ωB97M(2) and 0.35 (15%) in CCSD(T). So ωB97M-V missed our pass mark (0.5 eV and 15%). On the 26 reactions by which the slabs' methods were checked, the mean absolute error was 0.72 eV (21% of the mean size) in ωB97M-V, 0.85 (25%) in ωB97M(2) and 0.32 (9.4%) in CCSD(T). On the 3 that burn ligands, the mean absolute error was 1.68 eV (2.7% of the mean size) in ωB97M-V, 1.68 (2.7%) in ωB97M(2) and 0.32 (2.1%) in CCSD(T) (on the 1 that gave a value). No scored case had Rh or Ir.", "enthalpy_at_25_°C_eV": {"CCSD(T)": -11.13, "ωB97M-V": -11.01, "ωB97M(2)": -10.81}}}, "doses": [{"dose": "RhCl3", "sum": "1/2 [RhCl3]2(g) + Al(CH3)* + Al* + H* → RhAl(s) + AlCl3* + CH4(g)", "steps": [{"step": "[RhCl3]2(g) → 2 RhCl3*", "times": "1/2", "rev-vdW-DF2": [-7.37, 0.0, 3.6, 3.5, 3.3], "r²SCAN+rVV10": [-7.99, 0.0, 3.6, 3.5, 3.4], "optB88-vdW": [-7.3, 0.0, 3.6, 3.5, 3.3], "RPBE": [-4.77, 0.0, 2.7, 0.6, -0.9]}, {"step": "RhCl3* → RhCl2* + Cl*, with no saddle by assumption", "note": "Many starts of RhCl3* fell apart as they relaxed on the learned potential PET-MAD, so the simulation lets it split and rejoin with no saddle, beside any path that has one. DFT didn't test that.", "reaction_energy_eV": {"rev-vdW-DF2": -0.93, "r²SCAN+rVV10": -0.91, "optB88-vdW": -0.92, "RPBE": -0.97}}, {"step": "RhCl2* → RhCl* + Cl*", "rev-vdW-DF2": [0.22, 0.35, 9.3, 10.0, 10.4], "r²SCAN+rVV10": [0.18, 0.36, 9.3, 9.9, 10.4], "optB88-vdW": [0.2, 0.33, 9.6, 10.2, 10.6], "RPBE": [0.19, 0.33, 9.6, 10.2, 10.6], "bonds_at_the_saddle": "Rh–Cl 2.99 Å", "log10_prefactor": 13.1}, {"step": "RhCl* → Rh* + Cl*", "rev-vdW-DF2": [-0.08, 0.11, 11.4, 11.6, 11.8], "r²SCAN+rVV10": [-0.1, 0.11, 11.5, 11.7, 11.8], "optB88-vdW": [-0.09, 0.1, 11.5, 11.7, 11.8], "RPBE": [-0.07, 0.12, 11.4, 11.6, 11.7], "bonds_at_the_saddle": "Rh–Cl 2.81 Å", "log10_prefactor": 12.6}, {"step": "Al(CH3)* + Cl* → Al(CH3)Cl*", "rev-vdW-DF2": [0.06, 0.14, 10.9, 11.2, 11.4], "r²SCAN+rVV10": [0.17, 0.2, 10.3, 10.6, 10.9], "optB88-vdW": [-0.01, 0.1, 11.4, 11.5, 11.7], "RPBE": [-0.04, 0.1, 11.3, 11.5, 11.6], "bonds_at_the_saddle": "Al–Cl 2.71 Å", "log10_prefactor": 12.4}, {"step": "Al(CH3)Cl* + Cl* → Al(CH3)Cl2*", "note": "Its lowest proposed path had no saddle. Any further barrier is the height of a pose on that path over the lowest one.", "rev-vdW-DF2": [0.07, 0.09, 12.2, 12.4, 12.6], "r²SCAN+rVV10": [0.06, 0.06, 12.3, 12.5, 12.7], "optB88-vdW": [0.06, 0.09, 12.4, 12.6, 12.7], "RPBE": [0.1, 0.14, 11.9, 12.2, 12.4], "log10_prefactor": 13.2}, {"step": "Al(CH3)Cl2* → AlCl2* + CH3*", "rev-vdW-DF2": [0.06, 0.26, 9.0, 9.5, 9.8], "r²SCAN+rVV10": [0.04, 0.29, 8.7, 9.2, 9.6], "optB88-vdW": [0.12, 0.3, 8.6, 9.2, 9.5], "RPBE": [0.04, 0.26, 9.0, 9.5, 9.8], "bonds_at_the_saddle": "Al–C 2.54 Å", "log10_prefactor": 11.8}, {"step": "AlCl2* + Cl* → AlCl3*, with no saddle by assumption", "note": "Many starts of AlCl3* fell apart as they relaxed on the learned potential PET-MAD, so the simulation lets it split and rejoin with no saddle, beside any path that has one. DFT didn't test that.", "reaction_energy_eV": {"rev-vdW-DF2": 0.16, "r²SCAN+rVV10": 0.18, "optB88-vdW": 0.12, "RPBE": 0.13}}, {"step": "CH3* + H* → CH4*", "rev-vdW-DF2": [-0.16, 0.65, 6.6, 7.9, 8.8], "r²SCAN+rVV10": [0.01, 0.78, 5.1, 6.7, 7.8], "optB88-vdW": [-0.31, 0.62, 6.9, 8.2, 9.1], "RPBE": [-0.58, 0.51, 8.0, 9.1, 9.8], "bonds_at_the_saddle": "C–H 1.60 Å", "log10_prefactor": 13.6}, {"step": "CH4* → CH4(g)", "rev-vdW-DF2": [0.12, 0.12, 11.4, 11.4, 11.4], "r²SCAN+rVV10": [0.15, 0.15, 11.1, 11.2, 11.2], "optB88-vdW": [0.16, 0.16, 11.0, 11.1, 11.1], "RPBE": [-0.07, 0.0, 13.0, 13.1, 12.8], "log10_prefactor": 12.5}, {"step": "Rh* → Rh(s)", "reaction_energy_eV": {"rev-vdW-DF2": -1.04, "r²SCAN+rVV10": -1.07, "optB88-vdW": -0.93, "RPBE": -0.76}}, {"step": "2/9 Rh(s) + Al* → 1/9 Rh2Al9(s)", "times": "9/2", "reaction_energy_eV": {"rev-vdW-DF2": -0.01, "r²SCAN+rVV10": -0.07, "optB88-vdW": 0.0, "RPBE": -0.24}}, {"step": "1/7 Rh2Al9(s) → 2/7 RhAl(s) + Al*", "times": "7/2", "reaction_energy_eV": {"rev-vdW-DF2": -0.42, "r²SCAN+rVV10": -0.42, "optB88-vdW": -0.44, "RPBE": -0.2}}]}, {"dose": "Al(CH3)2Cl", "sum": "5 Al(CH3)2Cl(g) + AlCl3* + 4 H* → 4 Al(CH3)Cl2(g) + 2 Al(CH3)* + 4 CH4(g)", "steps": [{"step": "Al(CH3)2Cl(g) → Al(CH3)2Cl*", "times": "5", "rev-vdW-DF2": [-1.62, 0.0, 4.7, 4.9, 4.8], "r²SCAN+rVV10": [-1.86, 0.0, 4.0, 4.8, 4.8], "optB88-vdW": [-1.57, 0.0, 4.5, 4.9, 4.8], "RPBE": [-0.56, 0.0, 4.9, 4.1, 3.6]}, {"step": "Al(CH3)2Cl* → Al(CH3)Cl* + CH3*", "times": "5", "rev-vdW-DF2": [-0.15, 0.0, 12.8, 12.8, 12.7], "r²SCAN+rVV10": [-0.18, 0.02, 12.6, 12.6, 12.6], "optB88-vdW": [-0.11, 0.01, 12.7, 12.7, 12.7], "RPBE": [-0.16, 0.02, 12.6, 12.6, 12.6], "bonds_at_the_saddle": "Al–C 2.68 Å", "log10_prefactor": 12.8}, {"step": "AlCl3* → AlCl2* + Cl*, with no saddle by assumption", "note": "Many starts of AlCl3* fell apart as they relaxed on the learned potential PET-MAD, so the simulation lets it split and rejoin with no saddle, beside any path that has one. DFT didn't test that.", "reaction_energy_eV": {"rev-vdW-DF2": -0.16, "r²SCAN+rVV10": -0.18, "optB88-vdW": -0.12, "RPBE": -0.13}}, {"step": "Al(CH3)Cl* → Al(CH3)* + Cl*", "times": "2", "rev-vdW-DF2": [-0.06, 0.08, 11.8, 11.9, 12.0], "r²SCAN+rVV10": [-0.17, 0.03, 12.3, 12.4, 12.4], "optB88-vdW": [0.01, 0.11, 11.5, 11.7, 11.8], "RPBE": [0.04, 0.14, 11.1, 11.3, 11.5], "bonds_at_the_saddle": "Al–Cl 2.71 Å", "log10_prefactor": 12.6}, {"step": "Al(CH3)Cl* + Cl* → Al(CH3)Cl2*", "times": "3", "values": "as above"}, {"step": "AlCl2* + CH3* → Al(CH3)Cl2*", "rev-vdW-DF2": [-0.06, 0.21, 9.8, 10.3, 10.6], "r²SCAN+rVV10": [-0.04, 0.25, 9.3, 9.8, 10.2], "optB88-vdW": [-0.12, 0.18, 10.1, 10.5, 10.8], "RPBE": [-0.04, 0.22, 9.7, 10.1, 10.4], "bonds_at_the_saddle": "Al–C 2.54 Å", "log10_prefactor": 12.1}, {"step": "Al(CH3)Cl2* → Al(CH3)Cl2(g)", "times": "4", "rev-vdW-DF2": [1.82, 1.82, -1.9, 1.3, 3.5], "r²SCAN+rVV10": [2.07, 2.07, -4.5, -0.9, 1.7], "optB88-vdW": [1.8, 1.8, -1.6, 1.5, 3.7], "RPBE": [0.76, 0.76, 9.4, 10.7, 11.5], "log10_prefactor": 17.3}, {"step": "CH3* + H* → CH4*", "times": "4", "values": "as above"}, {"step": "CH4* → CH4(g)", "times": "4", "values": "as above"}]}, {"dose": "H2", "sum": "Al(CH3)* + 3 H2(g) → Al* + CH4(g) + 5 H*", "steps": [{"step": "H2(g) → H2*", "times": "3", "rev-vdW-DF2": [-0.52, 0.0, 5.8, 5.7, 5.7], "r²SCAN+rVV10": [-0.71, 0.0, 5.8, 5.7, 5.7], "optB88-vdW": [-0.41, 0.0, 5.8, 5.7, 5.7], "RPBE": [-0.3, 0.0, 5.8, 5.7, 5.7]}, {"step": "H2* → 2 H*", "times": "3", "rev-vdW-DF2": [-0.47, 0.01, 13.0, 13.1, 13.1], "r²SCAN+rVV10": [-0.49, 0.0, 13.0, 13.1, 13.1], "optB88-vdW": [-0.45, 0.03, 13.0, 13.1, 13.1], "RPBE": [-0.43, 0.02, 13.0, 13.1, 13.1], "bonds_at_the_saddle": "H–H 1.18 Å", "log10_prefactor": 13.2}, {"step": "Al(CH3)* + H* → AlH(CH3)*", "rev-vdW-DF2": [0.08, 0.11, 11.9, 12.2, 12.4], "r²SCAN+rVV10": [0.06, 0.1, 12.2, 12.4, 12.6], "optB88-vdW": [0.07, 0.1, 12.1, 12.4, 12.6], "RPBE": [0.06, 0.09, 12.2, 12.4, 12.6], "bonds_at_the_saddle": "Al–H 2.54 Å", "log10_prefactor": 13.2}, {"step": "AlH(CH3)* + H* → AlH2(CH3)*", "rev-vdW-DF2": [0.13, 0.15, 12.0, 12.3, 12.5], "r²SCAN+rVV10": [0.11, 0.14, 12.2, 12.4, 12.6], "optB88-vdW": [0.12, 0.15, 12.0, 12.3, 12.5], "RPBE": [0.11, 0.13, 12.2, 12.4, 12.6], "bonds_at_the_saddle": "Al–H 2.45 Å", "log10_prefactor": 13.6}, {"step": "AlH2(CH3)* → AlH2* + CH3*", "rev-vdW-DF2": [0.78, 1.17, -1.0, 1.1, 2.7], "r²SCAN+rVV10": [0.81, 1.27, -2.0, 0.3, 2.0], "optB88-vdW": [0.79, 1.11, -0.3, 1.7, 3.1], "RPBE": [1.04, 1.41, -3.5, -0.9, 0.9], "bonds_at_the_saddle": "Al–C 2.60 Å", "log10_prefactor": 11.5}, {"step": "AlH2* → AlH* + H*", "rev-vdW-DF2": [-0.07, 0.04, 13.0, 13.1, 13.1], "r²SCAN+rVV10": [-0.04, 0.05, 13.0, 13.0, 13.1], "optB88-vdW": [-0.05, 0.05, 13.0, 13.0, 13.1], "RPBE": [-0.04, 0.05, 13.0, 13.0, 13.1], "bonds_at_the_saddle": "Al–H 2.56 Å", "log10_prefactor": 13.4}, {"step": "AlH* → Al* + H*", "rev-vdW-DF2": [-0.04, 0.34, 9.8, 10.4, 10.8], "r²SCAN+rVV10": [-0.04, 0.37, 9.5, 10.2, 10.6], "optB88-vdW": [0.04, 0.42, 8.9, 9.7, 10.2], "RPBE": [0.12, 0.48, 8.3, 9.2, 9.8], "bonds_at_the_saddle": "Al–H 2.19 Å", "log10_prefactor": 13.4}, {"step": "CH3* + H* → CH4*", "values": "as above"}, {"step": "CH4* → CH4(g)", "values": "as above"}]}]}, "competing_reactions": {"fastest_steps_of_each_reactant_and_ligand": {"RhCl3*": [{"step": "RhCl3* + Al* → RhCl2* + AlCl*", "note": "Its lowest proposed path had no saddle. Any further barrier is the height of a pose on that path over the lowest one.", "rev-vdW-DF2": [-1.7, 0.0, 13.0, 13.1, 13.1], "r²SCAN+rVV10": [-1.72, 0.0, 13.0, 13.1, 13.1], "optB88-vdW": [-1.74, 0.0, 13.0, 13.1, 13.1], "RPBE": [-2.14, 0.0, 13.0, 13.1, 13.1], "log10_prefactor": 13.1}, {"step": "RhCl3* → RhCl2* + Cl*", "rev-vdW-DF2": [-0.93, 0.08, 11.8, 11.9, 12.0], "r²SCAN+rVV10": [-0.91, 0.24, 10.1, 10.5, 10.8], "optB88-vdW": [-0.92, 0.06, 12.0, 12.1, 12.2], "RPBE": [-0.97, 0.05, 12.1, 12.2, 12.2], "bonds_at_the_saddle": "Rh–Cl 3.06 Å", "log10_prefactor": 12.6}, {"step": "RhCl3* + Al(CH3)2* → Al(CH3)2Cl* + RhCl2*", "note": "Its lowest proposed path had no saddle. Any further barrier is the height of a pose on that path over the lowest one.", "rev-vdW-DF2": [-1.01, 0.03, 11.5, 11.6, 11.7], "r²SCAN+rVV10": [-0.9, 0.07, 11.1, 11.2, 11.3], "optB88-vdW": [-1.06, 0.03, 11.6, 11.6, 11.7], "RPBE": [-1.1, 0.24, 9.3, 9.7, 10.1], "log10_prefactor": 11.9}, {"step": "RhCl3* → RhCl3(g)", "rev-vdW-DF2": [4.64, 4.64, -30.7, -22.3, -16.4], "r²SCAN+rVV10": [4.97, 4.97, -34.2, -25.2, -18.9], "optB88-vdW": [4.6, 4.6, -30.3, -21.9, -16.1], "RPBE": [3.01, 3.01, -13.3, -7.9, -4.2], "log10_prefactor": 18.5}], "Al(CH3)2Cl*": [{"step": "Al(CH3)2Cl* → Al(CH3)Cl* + CH3*", "values": "as above"}, {"step": "Al(CH3)2Cl* → Al(CH3)2* + Cl*", "rev-vdW-DF2": [0.08, 0.09, 12.0, 12.2, 12.3], "r²SCAN+rVV10": [-0.01, 0.03, 12.7, 12.7, 12.8], "optB88-vdW": [0.14, 0.14, 11.7, 11.9, 12.1], "RPBE": [0.13, 0.14, 11.5, 11.7, 11.9], "bonds_at_the_saddle": "Al–Cl 2.86 Å", "log10_prefactor": 13.0}, {"step": "Al(CH3)2Cl* → Al(CH3)2Cl(g)", "rev-vdW-DF2": [1.62, 1.62, 1.6, 4.5, 6.4], "r²SCAN+rVV10": [1.86, 1.86, -0.9, 2.4, 4.7], "optB88-vdW": [1.57, 1.57, 2.2, 5.0, 6.8], "RPBE": [0.56, 0.56, 13.0, 13.1, 13.1], "log10_prefactor": 18.7}], "H2*": [{"step": "H2* → 2 H*", "values": "as above"}, {"step": "H2* → H2(g)", "rev-vdW-DF2": [0.52, 0.52, 9.4, 10.3, 10.9], "r²SCAN+rVV10": [0.71, 0.71, 7.3, 8.5, 9.4], "optB88-vdW": [0.41, 0.41, 10.5, 11.2, 11.6], "RPBE": [0.3, 0.3, 11.7, 12.1, 12.5], "log10_prefactor": 14.8}, {"step": "H2* + Cl* → HCl* + H*", "rev-vdW-DF2": [1.04, -0.2, 2.1, 3.8], "r²SCAN+rVV10": [1.28, 1.51, -2.3, 0.4, 2.3], "optB88-vdW": [1.0, 1.3, 0.0, 2.3, 3.9], "RPBE": [0.75, 1.22, 0.8, 3.0, 4.5], "bonds_at_the_saddle": "H–H 1.25 Å, H–Cl 1.46 Å", "log10_prefactor": 13.7}], "CH3*": [{"step": "CH3* → CH2* + H*", "rev-vdW-DF2": [0.26, 0.64, 7.1, 8.1, 8.9], "r²SCAN+rVV10": [0.29, 0.7, 6.5, 7.6, 8.4], "optB88-vdW": [0.32, 0.71, 6.4, 7.5, 8.4], "RPBE": [0.34, 0.7, 6.5, 7.7, 8.5], "bonds_at_the_saddle": "C–H 1.73 Å", "log10_prefactor": 13.8}, {"step": "CH3* → CH3(g)", "rev-vdW-DF2": [1.93, 1.93, -3.2, 0.2, 2.5], "r²SCAN+rVV10": [1.9, 1.9, -2.9, 0.4, 2.7], "optB88-vdW": [1.83, 1.83, -2.2, 1.0, 3.3], "RPBE": [1.36, 1.36, 2.9, 5.2, 6.8], "log10_prefactor": 17.1}]}, "the_precursor_alone": {"about": "One dose and purge of the precursor on the clean face at 400 °C, in rev-vdW-DF2's simulation.", "gases_given_off_less_taken_up_per_nm2": {"Cl2(g)": 7500, "[RhCl3]2(g)": -2000, "RhCl3(g)": -1000, "AlCl3(g)": 7.5, "Cl(g)": 0.049}, "left_on_each_nm2": {"Cl*": 7.9, "Rh*": 0.53}, "doubt": "For its gases to leave at 400 °C, the model's crowding has to weaken their binding: Cl2's by at least 2.0 eV. On a real face they may stay, or react in another way.", "one_of_its_routes": "[RhCl3]2(g) → 2 Rh(s) + 3 Cl2(g)", "steps": [{"step": "[RhCl3]2(g) → 2 RhCl3*", "values": "as above"}, {"step": "RhCl3* → RhCl2* + Cl*, with no saddle by assumption", "times": "2", "values": "as above"}, {"step": "RhCl2* → RhCl* + Cl*", "times": "2", "values": "as above"}, {"step": "RhCl* → Rh* + Cl*", "times": "2", "values": "as above"}, {"step": "2 Cl* → Cl2(g)", "times": "3", "note": "No minimum was found for Cl2*, whose pieces stand for it.", "rev-vdW-DF2": [4.26, 4.26, -29.3, -21.6, -16.1], "r²SCAN+rVV10": [4.77, 4.77, -34.7, -26.0, -19.9], "optB88-vdW": [4.27, 4.27, -29.4, -21.6, -16.2], "RPBE": [3.41, 3.41, -20.3, -14.1, -9.8], "log10_prefactor": 15.9}, {"step": "Rh* → Rh(s)", "times": "2", "values": "as above"}]}, "by_thermodynamics": {"about": "Each reactant's most favourable overall reaction by itself or with the film, whatever its rate, among the calculated solids and this network's gases, by rev-vdW-DF2's free energy at 300 °C.", "RhCl3": {"reaction": "2 RhAl(s) + [RhCl3]2(g) → 2 AlCl3(s) + 4 Rh(s)", "electronic energy, and free energy at 200, 300 and 400 °C with each gas at 1 bar, in eV": {"rev-vdW-DF2": [-7.65, -6.23, -5.95, -5.68], "r²SCAN+rVV10": [-7.71, -6.3, -6.02, -5.75], "optB88-vdW": [-8.08, -6.66, -6.38, -6.11], "RPBE": [-4.9, -3.49, -3.21, -2.94]}, "agreement": "The functionals agree on the sign at 300 °C, where they differ by up to 3.17 eV, or 59% of its mean size."}, "Al(CH3)2Cl": {"reaction": "Al(CH3)2Cl(g) → 1/6 Al4C3(s) + 1/3 AlCl3(s) + 3/2 CH4(g)", "electronic energy, and free energy at 200, 300 and 400 °C with each gas at 1 bar, in eV": {"rev-vdW-DF2": [-1.28, -1.12, -1.09, -1.06], "r²SCAN+rVV10": [-1.42, -1.27, -1.24, -1.2], "optB88-vdW": [-1.3, -1.15, -1.12, -1.08], "RPBE": [-0.7, -0.54, -0.51, -0.48]}, "agreement": "The functionals agree on the sign at 300 °C, where they differ by up to 0.73 eV, or 74% of its mean size."}, "H2": "none"}, "decomposition_in_the_gas": {"method": "Single points in Gaussian bases in our DFT code, on PBE0-D3(BJ) structures, for the single steps that a search with the learned potential OrbMol-v2 found likeliest. Saddles have transition-state theory's rates, and bonds that break without one a ceiling, from rejoining at every collision. The rates are for 10 Pa of the vapour in 100 Pa of N2, and are forward ones alone, so less is lost where the products rejoin. Surfaces, chains and routes of several steps aren't counted, and can be far faster. Against 5 measured rates of silanes' and aluminium alkyls' eliminations at high pressure, the rates were off by a mean factor of 18.1 in ωB97M-V, 19.8 in PBE0-D3(BJ) and 86.0 in r²SCAN-D4. As free-energy barriers, in ωB97M-V, 8 differences between them of over 0.2 eV (0.68 on average) were 29% off, and 100% had the right sign. So ωB97M-V missed our pass mark (tenfold, with differences under 50% off and 85% right in sign). No transition metal's rate was checked, nor the slowing at low pressure. These rates aren't in the simulation.", "RhCl3": {"fastest_at_400_°C": "RhCl3 → RhCl2 + Cl", "doubts": ["These are the rates of the route through single RhCl3 alone, and neither the vapour's rate nor a ceiling on it: at 300 °C it's mostly oligomers, which may decompose far faster by themselves.", "Some of these results are doubtful; see the notes after them."], "log10 of the calculated channels' forward rate per second at 200, 300 and 400 °C": {"ωB97M-V": [-12.2, -7.0, -3.5], "PBE0-D3(BJ)": [-12.3, -7.2, -3.6], "r²SCAN-D4": [-15.4, -9.7, -5.8], "ωB97M(2)": [-15.4, -9.7, -5.7], "CCSD(T)": [-13.5, -8.1, -4.4]}, "notes_on_the_results": {"doubts": ["The splitting of Rh2Cl6 isn't counted as decomposition. In ωB97M-V, under 0.1% of the formula units in 10 Pa are single RhCl3 at 100 °C, and 17.1% at 400 °C. The total lacks their reactions with each other, and the oligomers' own channels.", "The fastest channel, RhCl3 → RhCl2 + Cl, needs a change of spin, so its real rate may be lower by many powers of ten."]}}, "Al(CH3)2Cl": {"fastest_at_400_°C": "Al(CH3)2Cl → Al(CH3)Cl + CH3", "doubts": ["Some of these results are doubtful; see the notes after them."], "log10 of a ceiling on the calculated channels' forward rate per second at 200, 300 and 400 °C": {"ωB97M-V": [-21.8, -14.8, -9.9], "PBE0-D3(BJ)": [-19.4, -12.7, -8.2], "r²SCAN-D4": [-18.0, -11.5, -7.2], "ωB97M(2)": [-21.3, -14.4, -9.6], "CCSD(T)": [-20.6, -13.8, -9.1]}, "notes_on_the_results": {"doubts": ["The splitting of Al2(CH3)4Cl2 isn't counted as decomposition. In ωB97M-V, 0.942% of the formula units in 10 Pa are single Al(CH3)2Cl at 100 °C, and 100% at 400 °C. The total lacks their reactions with each other, and the oligomers' own channels."]}}, "H2": {"fastest_at_400_°C": "H2 → 2 H", "log10 of a ceiling on the calculated channels' forward rate per second at 200, 300 and 400 °C": {"ωB97M-V": [-39.8, -31.6, -25.8], "PBE0-D3(BJ)": [-38.0, -30.1, -24.5], "r²SCAN-D4": [-39.4, -31.3, -25.6], "ωB97M(2)": [-39.8, -31.6, -25.8], "CCSD(T)": [-40.2, -31.9, -26.1]}}}}, "simulated_growth": {"about": "Simulated every 25 °C. Growth is the metal's atoms a nm² in the last cycle, and counts from 0.15. It's unlimited, as in chemical vapour deposition, if it's over 30 or if a dose of the precursor by itself still deposits over a quarter as much after 200 to 1,900 s of it, on the shared steps, which lack any traps or routes that this cycle's add. That deposit may then still be changing, by tenfold or more. What one reactant deposits otherwise is named at about that share, and etching is a net loss of the metal. Such rates assume an endless supply of gas. Self-limited growth needn't be saturated, since the cycle may clear the residues that stop a reactant by itself. A window is where growth is self-limited, the metal's share of the deposit is within 9 at.% of the film's, the precursor doesn't go on depositing with its residues, and no foreign solid is named. One is named only if it's favoured at the end of every dose (in unlimited growth, of the precursor's), among the elements and the incomplete set of compounds, nearly all binary, that were calculated. The face also has to hold over one atom a nm² of each of its foreign elements, even if only in whole ligands, so a solid may be favoured within a window too. Of several, the one that gains most for each of its atoms is named, though another may be more stable. Where the cycles swing, and no solid passes that test in all of them, one that passes it in over half of them is named. All four functionals put every checked deposition from a halide, a carbonyl or RuO4 too far uphill, by about half of its enthalpy's mean size, so a lack of growth, or etching, may be false even where they agree.", "doubt": "Any metal from the precursor by itself grows at this compound face's rates, though it would soon cover the face, so such growth may be false. In rev-vdW-DF2, if it is as volatile as RhI3, RhCl3's dose is over 10,000 times its vapour pressure at 50 to 575 °C, so it would probably just condense there. The model doesn't let it, so any growth there may be false. At 100 °C in r²SCAN+rVV10 the cycles don't settle, but swing, and their mean is given. Such swings need the model's uniform layer, and may not be real. Near or below the simulated amounts of Cl*, DFT's layers rebuild the face or react, so their saturation is unsure, and a real face may go on reacting.", "rev-vdW-DF2": {"°C": [100, 150, 200, 250, 300, 350, 400], "Rh in a cycle": [5.4, 8.0, 10, 25, 160, 1000, 5000], "Al in a cycle": [5.4, 8.0, 10, 26, 170, 1100, 5000], "Rh from the precursor alone": [0.079, 0.93, 15, 150, 1000, 5000], "at_50_°C_where_the_cycles_give_no_growth": {"left_on_each_nm2": {"RhCl2*": 3.5, "AlCl3*": 1.5, "AlCl2*": 1.2, "H*": 0.95}, "most_limiting_step": "RhCl2* → RhCl* + Cl*, in the dose and purge of H2. Its barrier on the bare face is 0.35 eV. Made ten times faster both ways, it raises the growth a few cycles later from 4.6e-05 to 0.00074, the most of 22 tried that pile up no residue. Over the last 20 of 200 more cycles the mean growth is 0.00075 with that haste, and 4.6e-05 without."}}, "r²SCAN+rVV10": {"outcomes": {"50 to 75 °C": "no growth of RhAl", "100 °C": "self-limited growth, off the film's composition", "300 to 650 °C": "unlimited growth"}, "°C": [100, 150, 200, 250, 300, 350, 400], "Rh in a cycle": [3.6, 6.6, 8.4, 9.8, 15, 55, 290], "Al in a cycle": [0.68, 6.6, 8.4, 9.8, 15, 56, 290], "Rh from the precursor alone": [0, 0.019, 0.38, 4.6, 42, 260], "where_the_layer_swings_from_cycle_to_cycle_so_that_the_last_ones'_mean_is_given": "100 °C", "at_75_°C_where_the_cycles_give_no_growth": {"left_on_each_nm2": {"H*": 4.8, "RhCl2*": 3.5, "AlCl*": 2.0, "AlCl3*": 0.93}}}, "optB88-vdW": {"outcomes": {"50 °C": "self-limited growth, off the film's composition", "250 to 275 °C": "unlimited growth", "300 °C": "unlimited growth; a dose converts or removes nearly all of the main solid within reach, so the amounts may depend on that assumed depth", "325 to 625 °C": "unlimited growth", "650 °C": "unlimited growth, off the film's composition"}, "°C": [100, 150, 200, 250, 300, 350, 400], "Rh in a cycle": [4.5, 6.2, 9.6, 18, 100, 650, 3200], "Al in a cycle": [4.5, 6.2, 9.9, 19, 100, 650, 3200], "Rh from the precursor alone": [0, 0.48, 8.3, 89, 640, 3200]}, "RPBE": {"outcomes": {"50 to 150 °C": "self-limited growth, off the film's composition", "175 to 450 °C": "unlimited growth, off the film's composition", "475 °C": "unlimited growth", "500 to 650 °C": "unlimited growth, off the film's composition"}, "°C": [100, 150, 200, 250, 300, 350, 400], "Rh in a cycle": [6.6, 8.6, 36, 250, 1300, 4900, 14000], "Al in a cycle": [0, 0.13, 6.1, 18, 82, 410, 4000], "Rh from the precursor alone": [0.064, 2.1, 33, 250, 1300, 4900, 14000]}, "rev-vdW-DF2, if every adsorbate crowds every other": {"50 °C": "no growth of RhAl, with solid AlCl3 favoured", "75 °C": "no growth of RhAl", "100 to 125 °C": "self-limited growth", "150 °C": "self-limited growth, off the film's composition", "225 °C": "unlimited growth", "250 to 550 °C": "unlimited growth, off the film's composition", "575 to 650 °C": "unlimited growth"}, "rev-vdW-DF2, if a metal atom can join or leave the film with one halogen, as at a kink": {"50 °C": "self-limited growth, off the film's composition", "225 to 650 °C": "unlimited growth"}}, "one_simulated_cycle": {"about": "Cycle 5 of rev-vdW-DF2's simulation at 150 °C, on each nm². Only the largest amounts are given.", "doses": [{"dose": "RhCl3", "gases_given_off_less_taken_up": {"[RhCl3]2(g)": -4.0, "Al(CH3)Cl2(g)": 1.7, "HCl(g)": 0.95, "Al(CH3)2Cl(g)": 0.91, "AlCl3(g)": 0.88, "CH4(g)": 0.35, "C2H2(g)": 0.28}, "left_after_its_purge": {"Cl*": 7.7, "AlCl3*": 3.2}, "change_in_solids": {"Rh(s)": 6.0, "RhAl(s)": 2.0}}, {"dose": "Al(CH3)2Cl", "gases_given_off_less_taken_up": {"Al(CH3)2Cl(g)": -37, "Al(CH3)Cl2(g)": 28, "CH4(g)": 23, "H2(g)": 8.9, "C2H2(g)": 4.6, "C2H4(g)": 2.5, "[Al(CH3)2Cl]2(g)": -1.5}, "left_after_its_purge": {"Al(CH3)*": 4.9, "C2H2*": 3.3, "Al*": 2.5, "AlCl*": 1.3, "C2*": 0.66}, "change_in_solids": {"RhAl(s)": 6.0, "Rh(s)": -6.0}}, {"dose": "H2", "gases_given_off_less_taken_up": {"H2(g)": -4.7, "C2H4(g)": 4.0, "CH4(g)": 0.13, "C2H6(g)": 0.0085}, "left_after_its_purge": {"Al(CH3)*": 4.7, "Al*": 2.7, "AlCl*": 1.3}, "change_in_solids": {}}]}, "simulated_window_up_to_400_°C": {"rev-vdW-DF2": "75 to 200 °C", "r²SCAN+rVV10": "125 to 275 °C", "optB88-vdW": "75 to 225 °C", "RPBE": "none", "agreement": "The functionals disagree on whether there is one.", "rev-vdW-DF2, if every adsorbate crowds every other": "100 to 125 and 175 to 200 °C", "rev-vdW-DF2, if a metal atom can join or leave the film with one halogen, as at a kink": "75 to 200 °C", "solids_within_a_cycle": "At 150 °C rev-vdW-DF2 favours solid C after Al(CH3)2Cl, by 1.51 eV an atom; and C after H2, by 0.11 eV an atom. The model keeps such atoms on top, for another dose to remove, so a real film may be less pure, or that solid.", "self-limited growth, without the window's other conditions": {"rev-vdW-DF2": "75 to 200 °C", "r²SCAN+rVV10": "100 to 275 °C", "optB88-vdW": "50 to 225 °C", "RPBE": "50 to 150 °C"}}}